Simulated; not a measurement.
{"formula": "Sr2CuSbS5", "space_group": "Cmc2_1", "property": "orbital make-up of the electronic states", "method": {"name": "r²SCAN, with Löwdin's projections of the states", "program": "our DFT code", "known_error": "In our tests on 61 crystals, our DFT code and VASP agreed within 0.05 eV on a centre and 1 point on a share nine times in ten, but another choice of orbitals often changes a share by 10 to 60% of itself, and typically moves a centre by 0.1 eV, or by 0.3 for an early metal's d and 0.7 for a metal's p."}, "notes": ["Our DFT code projects the states on free atoms' orbitals, made orthogonal by Löwdin's method, and our own script averages over energy, so counts and shares are approximate.", "A shell's centre is the mean energy of the middle 80% of its filled states, over all its element's atoms, and its marks are the means around their 10% and 90% points. Its count includes its share of the bonds, so a formally empty shell has one too.", "Energies are from the valence-band top, and states are counted down to −12 eV, or −17 for Sb 5s, Sb 5p and S 3p. A shell may have gaps between its marks, so its centre is a mean and needn't be a level. Weight in a distant band can pull a mark far out, and the centre too.", "The shares of the highest filled and the lowest empty state are means over any states that are degenerate with them. Those within 0.3 eV can differ, since a flatter band nearby can outweigh that state.", "The rest of the states lies in shells that aren't named, such as most elements' outer s, or in no orbital, as between the atoms. Most metals' empty p shells aren't projected on, so their neighbours' counts and shares take in part of that weight.", "The empty d shell of Sr is projected on for the shares, and not for the counts.", "The d shell of Sr is wide enough to take in part of the neighbours' states, so its weight in the filled states can be too high.", "These states are calculated without spin–orbit coupling, which would split Sb 5p.", "The remaining notes are on the crystal's structure and ground state.", "r²SCAN puts Cu's and Ag's filled d levels too high, so such a compound's gap is typically 0.6 to 1.1 eV too narrow, and can close."], "values": {"filled_shells": {"Cu 3d": {"electrons_per_atom": 9.6, "centre_eV": -2.2, "lower_mark_eV": -3.8, "upper_mark_eV": -0.8}, "Sb 5s": {"electrons_per_atom": 1.6, "centre_eV": -10.1, "lower_mark_eV": -14.5, "upper_mark_eV": -4.3}, "Sb 5p": {"electrons_per_atom": 2.4, "centre_eV": null, "lower_mark_eV": null, "upper_mark_eV": -2.8}, "S 3p": {"electrons_per_atom": 4.9, "centre_eV": -2.72, "lower_mark_eV": -5.1, "upper_mark_eV": -1.0}}, "shares_within_0.3_eV_of_the_valence_band_top_percent": {"S 3p": 58, "Cu 3d": 30, "Sr 4d": 4, "Sb 5s": 4, "Sb 5p": 1, "the rest": 4}, "shares_within_0.3_eV_of_the_conduction_band_bottom_percent": {"S 3p": 60, "Sb 5s": 15, "Cu 3d": 15, "Sr 4d": 4, "Sb 5p": 1, "the rest": 4}, "shares_of_the_highest_filled_state_percent": {"S 3p": 58, "Cu 3d": 36, "Sr 4d": 4, "the rest": 2}, "shares_of_the_lowest_empty_state_percent": {"S 3p": 62, "Sb 5s": 23, "Cu 3d": 7, "Sr 4d": 4, "the rest": 4}}, "structure": {"cell": {"a": 4.002, "b": 18.29, "c": 11.365}, "sites": [["Sr", "4a", 0, 0.1135, 0], ["Sr", "4a", 0, 0.1138, 0.408], ["Cu", "4a", 0, 0.4466, 0.143], ["Sb", "4a", 0, 0.2232, 0.7081], ["S", "4a", 0, 0.0825, 0.7072], ["S", "4a", 0, 0.279, 0.0551], ["S", "4a", 0, 0.2795, 0.3595], ["S", "4a", 0, 0.3594, 0.7054], ["S", "4a", 0, 0.4988, 0.9651]], "relaxed_in": "r²SCAN", "starting_structure": "a calculated one from the Alexandria database"}, "ground_state": {"method": "r²SCAN", "program": "our DFT code", "energy_above_hull_meV_per_atom": 88, "magnetic_order": "none"}, "notes_on_the_results": {"notes": ["Part of Sb 5p lies far down, among the s bands, which pull its lower mark down to −13.1 eV, and can pull its centre too, which comes out at −6.21 eV, so neither is given as a value."]}, "run_times": {"this_property": ["Our DFT code, r²SCAN single point with density of states, 2 runs (18 atoms, 192 k-points, 980-point k-mesh for the density of states): 2.1 to 2.2 min each on 16 vCPUs (AMD EPYC).", "Of these, the runs added for the analysis of the shells (methods run: r²SCAN) used 34 vCPU-minutes.", "Of these, the runs added for the analysis of the band edges (methods run: r²SCAN) used 35 vCPU-minutes.", "A calculation may also rest on runs that weren't added for it."]}}